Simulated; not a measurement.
{"material": "amorphous Si₈₁Ca₁₉ oxide", "nominal_atomic_percent": {"Ca": 6.76, "O": 64.41, "Si": 28.83}, "how_its_cells_were_made": "The learned potential PET-MAD-S 1.6 cooled 6 melts of about 101 atoms (starting temperature 4100 to 4300 K) at 90 to 94 K/ps, with its pressure corrected to DFT's, to 45% of their starting temperature, and then to 300 K in a few ps. VASP, in r²SCAN+rVV10 without spin, then relaxed each glass's atoms and volume at 0 K. Springs kept the hot anions from pairing. So fast a quench leaves more disorder than a real glass has, and the composition may really crystallise or unmix.", "cell": "Number 3 of 6. One cell's values scatter about the glass's.", "atoms_in_the_cell": {"Ca": 7, "O": 65, "Si": 29}, "structure": {"method": "A learned potential's quench, last relaxed in r²SCAN+rVV10 by our DFT code.", "cubic_cell_side_angstrom": 11.598, "positions_angstrom": {"Ca": [[6.33, 3.6, 8.35], [4.03, 5.6, 7.56], [1.45, 6.28, 2.35], [9.24, 7.51, 4.75], [1.56, 7.31, 5.83], [8.49, 6.04, 10.12], [8.8, 9.42, 11.21]], "O": [[8.1, 7.23, 6.88], [4.92, 0.25, 8.17], [11.51, 1.94, 10.51], [5.4, 3.54, 2.45], [10.71, 10.14, 1.27], [11.34, 4.19, 5.97], [1.0, 3.07, 3.89], [1.86, 2.95, 6.71], [11.5, 10.13, 7.87], [2.51, 10.84, 7.78], [10.05, 3.83, 3.77], [7.72, 2.74, 1.5], [1.64, 5.54, 7.36], [4.39, 3.28, 7.36], [3.57, 1.04, 6.1], [6.16, 10.71, 10.18], [0.67, 1.03, 8.24], [10.72, 1.71, 5.12], [2.46, 1.39, 10.71], [8.63, 2.59, 10.66], [8.56, 5.3, 5.42], [8.94, 11.49, 10.47], [6.17, 5.3, 6.73], [4.01, 9.64, 3.27], [7.94, 8.06, 9.49], [9.75, 1.69, 8.57], [3.74, 7.71, 6.8], [5.63, 8.23, 5.03], [8.26, 4.91, 8.17], [0.07, 3.61, 8.49], [9.98, 10.89, 5.85], [5.23, 8.78, 0.04], [1.77, 8.15, 3.67], [4.2, 4.04, 0.12], [0.89, 11.48, 5.84], [6.57, 10.22, 3.67], [8.54, 5.75, 2.86], [8.7, 11.39, 2.5], [9.4, 8.98, 3.26], [10.83, 8.31, 6.11], [7.45, 3.45, 3.99], [6.85, 4.39, 11.16], [1.96, 5.48, 4.39], [4.49, 10.19, 6.19], [0.78, 10.89, 10.95], [1.79, 9.91, 1.71], [2.83, 4.11, 2.38], [5.11, 5.27, 9.54], [0.79, 0.77, 1.2], [3.84, 1.82, 1.31], [8.85, 9.53, 7.59], [3.32, 7.75, 1.6], [11.11, 11.17, 3.55], [10.97, 6.23, 1.92], [8.88, 7.24, 0.49], [6.58, 10.79, 1.12], [9.23, 4.71, 0.49], [6.17, 8.78, 7.59], [5.81, 7.95, 2.47], [3.54, 3.28, 4.79], [7.19, 1.3, 8.96], [5.1, 1.52, 10.48], [4.08, 11.12, 0.17], [6.45, 1.13, 3.03], [5.3, 6.27, 0.5]], "Si": [[3.86, 11.38, 7.05], [7.09, 11.3, 2.59], [8.7, 1.24, 9.73], [6.73, 2.69, 2.77], [5.48, 10.35, 0.01], [11.28, 2.1, 8.9], [4.05, 3.39, 1.6], [7.72, 8.43, 7.95], [9.47, 6.1, 1.47], [2.68, 8.94, 2.66], [0.97, 0.93, 11.16], [5.31, 5.02, 11.07], [3.85, 1.1, 11.46], [5.49, 9.03, 3.65], [4.91, 7.66, 1.16], [5.86, 0.51, 9.42], [8.13, 3.56, 0.21], [9.95, 10.35, 2.74], [4.97, 8.66, 6.48], [3.4, 2.64, 6.3], [8.63, 4.55, 3.99], [7.71, 5.62, 6.84], [11.2, 3.19, 4.71], [11.09, 0.15, 5.06], [0.99, 11.26, 7.46], [0.87, 4.17, 7.17], [10.3, 9.63, 6.85], [2.34, 3.99, 3.98], [0.61, 10.73, 1.0]]}}, "density": {"method": "The volume that VASP's r²SCAN+rVV10 gave after the learned potential's quench.", "known_error": "It was 4% from the measured density (root mean square) in 45 oxide glasses and dense films.", "g_per_cm3": 2.27}, "thermal_conductivity": {"method": "Calculated by the harmonic theory of Allen and Feldman, in r²SCAN+rVV10 without spin, by our plane-wave PAW DFT code. That relaxed the cell's atoms again at its volume, to 0.003 eV/Å, and found its force constants by perturbation theory, at 500 eV and Γ. They were interpolated to 4×4×4 wavevectors, with the long-ranged forces of the Born charges. A mode's diffusivity sums its couplings to the others by the heat flux, and we gave that sum's delta function a Gaussian's standard deviation of 1.4 meV, which is four spacings of the lower half of the modes. The modes have Bose–Einstein statistics, and the structure is frozen at every temperature. Anharmonicity, the long free paths of sound waves, any electrons' heat and a film's interfaces are left out.", "known_error": "It usually reads low, and it failed its check on films. For about 55 bulk oxide glasses at room temperature, it gave a median 0.8 of the measured value, and 0.65 to 1.1 for eight in ten. About a quarter of those were measured as diffusivities, which we multiplied by our own heat capacities. For 19 oxide and nitride films the median was 0.8 too, but that range was 0.5 to 1.6, and it predicted the changes between one laboratory's films no better than assuming none. In–Zn and In–Ga–Zn oxides read 0.45 to 0.75, and no oxide of Hf or Zr could be checked. Other temperatures are nearly unchecked, and the cold values can be much lower still, as Si₃N₄'s was at 100 K.", "at_300_k_w_per_m_k": 0.811, "along_x_y_and_z_at_300_k_w_per_m_k": [0.846, 0.847, 0.74], "by_temperature_w_per_m_k": {"100 K": 0.435, "150 K": 0.586, "200 K": 0.687, "250 K": 0.758, "300 K": 0.811, "400 K": 0.883, "500 K": 0.929, "600 K": 0.96}}, "dielectric_response": {"method": "Perturbation theory in r²SCAN+rVV10 by our DFT code, on a shifted 2×2×2 mesh, with the ions' part from the harmonic modes at Γ. One soft mode can dominate that part in a cell.", "known_error": "These weren't themselves checked against measurements. In 356 oxide cells both constants were a median 2% above those of a method in VASP, whose static constant erred by about 25% against measured oxides. That one was 1.6 to 1.8 times too high for five of nine films with much La or Zr, and only 0.4 to 0.6 of the four highest measured constants, those of Nb₂O₅, SrTa₂O₆, LaLuO₃ and a bismuth borate.", "electronic_dielectric_constant": 2.23, "static_dielectric_constant": 5.54, "mean_born_charges_e": {"Ca": 2.29, "O": -1.63, "Si": 3.11}}, "run_times": ["r²SCAN+rVV10 relaxation, perturbation theory with a field and Allen–Feldman sums in our DFT code (101 atoms): 483 s on 16 vCPUs (AMD EPYC)."]}